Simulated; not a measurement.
{"subject": "A step of wet etching: the In–N bond of In(NH₂)₂(NH₃)–NHIn(NH₂)₂(NH₃), attacked in water by OH⁻, with 3 further water molecules", "context": "The cluster is a free molecule that stands for one site of InN, with no lattice to hold it. A metal starts with at most four neighbours here, fewer than it has in many solids, and so may react far more easily than its film. Its levels include its uptake of water, which is taken to be fast, so they aren't like for like with a nonmetal's. It can take up only the case's own few waters, which it shares with any second metal, so it may still have too few. The etchant is met in TMAH, KOH and ammonia baths. Clusters and etchants are crossed systematically, so this needn't be a workable etch, and one step's rate isn't a film's etch rate.", "cluster_smiles": "[NH2][In]([NH2])(<-[NH3])[NH:2][In:1]([NH2])([NH2])<-[NH3]", "etchant_smiles": "[OH-:3]", "numbered_atoms": "1 is the centre, 2 leaves it, and 3 or an atom like it attacks. Protons on N, O, S and halogens are free to move, so the names are of the starting forms.", "total_charge": -1, "method": {"search": "A learned potential (OrbMol-v2), with a correction for the solvent that we fitted to DFT, searched at random for the complexes, intermediates and saddles, with protons passing directly or by way of the other molecules. It kept only paths on which the named etchant breaks the named bond, though a water may bind the centre too, and which leave the cluster's other bonds whole. So an attack by another of the molecules, on another bond or on a capping group may be faster. It also left out structures with a further bridge to a metal, which can be much lower. Most of that search ran on a quicker network that we taught to copy the potential, which then refined the lowest. A second search tried more of the waters on each metal, and other ways of sharing them and their protons, at the minima and saddles of the likelier paths, and a third did so again at those that then seemed to decide the barrier. DFT converged those that seemed clearly lower, and ωB97M-V chose among them. B3LYP-D4 binds each of a metal's ligands about 10 kJ/mol more weakly than ωB97M-V. That, and its liking for H₃O⁺, were then allowed for in choosing those forms, the paths and the side wells. All structures are closed shells, so no path by way of radicals, or of the solid's own electrons and holes, was searched.", "structures_and_vibrations": "B3LYP-D4 in PySCF, in a C-PCM continuum of water with SMD's radii (but at least 2 Å for metals), then converged the lowest candidates, followed each saddle downhill to both its ends by relaxations in short steps, and gave the vibrations, by differences of its forces. Its basis is def2-SVP on H to F, and def2-TZVP on heavier atoms without the main groups' f functions, with diffuse functions on N, chalcogens and halogens. Every structure, vibration and energy here is from DFT or beyond. ", "energies": "Final energies are single points by PySCF, in the def2-TZVPD basis with density fitting, in SMD's continuum of water at 25 °C, with SMD18's radii for Br and I and at least 2 Å for each metal. Elements past Kr have def2's scalar-relativistic core potentials, and there is no other relativity, no spin–orbit coupling and no counterpoise correction. The second continuum is C-PCM, with 1.2 times the van der Waals radii (1.32 Å for H, and at least 2.4 Å for metals) and no surface tensions. The values in a vacuum are on the same structures. There most ions with two or more negative charges don't bind their last electrons, which only the basis holds in. CCSD(T) is a composite estimate of its basis limit in a vacuum, with ωB97M-V's solvation energy added: Hartree–Fock in quadruple zeta, MP2's correlation extrapolated from triple and quadruple zeta (both by PySCF), and Psi4's DLPNO-CCSD(T) less its local MP2 in triple zeta, with its normal cut-offs, but for a tight one on pairs and looser ones on triples. The bases are jun-cc-pV(n+d)Z for H, B to F and Al to Cl, cc-pwCVnZ for the d block, and aug-cc-pwCVnZ less its highest diffuse shell for the heavier p block, with core potentials from Cu on. The d block's outer cores and the heavier p block's d shells are correlated, and other cores are frozen. On 14 small reactions of ours, the local approximation was 0.014 eV (0.6% of their mean size) from canonical CCSD(T) on average, and at most 0.04 eV (3%), and bound every complex a little too weakly.", "charges_and_bond_orders": "Charges, Wiberg's bond orders (both in intrinsic atomic orbitals) and frontier levels are ωB97M-V's in SMD. Atoms are numbered by their lines in that point's own structure, and angles are in degrees.", "free_energies": "A free energy adds to each method's energy the zero-point and thermal terms of a rigid rotor and harmonic oscillator, with Grimme's free-rotor entropy for soft modes, at 1 mol/L. Each state is the lowest arrangement that was found for it, with no symmetry number or entropy of conformers, so values are for one bond. Changes of conformer and of hydrogen bonds, the moves of protons away from an intermediate's centre or within the reactants' and products' complexes, and a metal's uptake of water are all taken to be fast.", "barriers_and_rates": "The barrier is the largest rise in free energy along the path, from the separate reactants, their complex, or any intermediate that is reached before that rise's top. B3LYP-D4, with estimated thermal terms, judges which minima off the path are so reached. But where such a minimum seemed deep enough to raise the barrier, and its way in lay within about 30 kJ/mol of that top, ωB97M-V at 25 °C settles it for all methods. Every method's barrier is along the path that is lowest by ωB97M-V, which needn't be its own lowest. Rates are Eyring's, with no tunnelling or recrossing. The continuum is that of pure water at 25 °C at every temperature, which is a rough stand-in for a hot or concentrated bath, and its own entropy is counted in the energy. Bringing molecules together costs a gas's entropy here, so a barrier from the separate reactants probably grows too fast with temperature, by roughly 15 kJ/mol in 100 K, and these rates give no reliable activation energy."}, "known_errors": "These calculations missed their check against measurements, in every method. On 31 measured rates of molecules in water, ωB97M-V's barriers are 13 kJ/mol (17%) off on average, which is over a hundredfold in rate. It orders 49 of 53 clearly different pairs of molecules' rates rightly, but its differences are about as far off as the measured ones are large. Against 19 etch rates of Si, Ge and their compounds, each taken as one site's barrier, it's 27 kJ/mol (30%) off, and orders only 16 of 21 clear pairs rightly, so it doesn't predict selectivities. Its 22 activation energies are 30 kJ/mol (51%) too low on average. No molecule tested an oxidation, fluoride's attack on Si, or any bond of Si or Ge but Si–O, and nothing tested HfO₂, ZrO₂, a low-k film or any III–V compound but AlN. For metals, ωB97M-V's barriers are 15 kJ/mol (29%) too low on average for eight exchanges on dissolved Al and Ga. Against nine etch rates of metals' oxides they are 44 (54%) too low, and order only 8 of 14 clear pairs rightly. Water's own path also runs in such a bath, so a barrier above water's doesn't mean that this etchant slows the step. In our own tests, three new searches in place of the one, with an earlier and less thorough way of following them up, moved 102 barriers by 4 kJ/mol (6%) on average, 13 of them by over 10, and by at most 26. Converging and vibrating the structures again in a triple-zeta basis on every atom moved 21 smaller cases' barriers by 1.2 kJ/mol (1.4%) on average, and by at most 4. The forces leave out the grid's response. Adding it, on a finer grid, moved 34 structures' free energies by 0.3 kJ/mol on average (0.4% of a typical barrier), and by at most 3.", "separate_reactants": {"about": "The zero of every level is the cluster alone at 1 mol/L, and the etchant together with its waters at 1 mol/L, each in the continuum. The cluster's form has NH₂(In) and NH₂(In)(In) in place of the named form's NH(In)(In) and NH₃(In), since none was found that is clearly lower by ωB97M-V. Its metal has taken up no more water there, so the other levels include any that it then binds.", "cluster": {"centre": "In6", "centre's_charge": 1.43, "centre's_neighbours": [{"atoms": "In6–N5", "group": "NH₂(In), which leaves", "length_ang": 2.239, "bond_order": 0.39, "charge": -1.03, "hydrogen_bonds_accepted": 0}, {"atoms": "In6–N7", "group": "NH₂", "length_ang": 2.124, "bond_order": 0.66, "charge": -1.1, "hydrogen_bonds_accepted": 0, "angle_from_the_leaving_atom": 110}, {"atoms": "In6–N8", "group": "NH₂", "length_ang": 2.139, "bond_order": 0.59, "charge": -1.07, "hydrogen_bonds_accepted": 1, "angle_from_the_leaving_atom": 99}, {"atoms": "In6–N9", "group": "NH₂", "length_ang": 2.122, "bond_order": 0.65, "charge": -1.1, "hydrogen_bonds_accepted": 0, "angle_from_the_leaving_atom": 103}], "highest_filled_eV": -8.702, "lowest_empty_eV": 0.218}, "etchant_with_its_waters": {"molecules": "OH⁻ + 3 H₂O", "highest_filled_eV": -9.85}}, "mechanism": "hydrolysis, in which the metal's uptake of water isn't counted as a step of its own", "lowest_path_found": [{"point": "the reactants' complex", "molecules": "In₂H₂₂N₇O₄⁻", "free_energy_at_25_C_kJ_per_mol": {"ωB97M-V": -116.9, "PBE0-D3(BJ)": -87.7, "r²SCAN-D4": -124.8, "LC-ωPBE-D3(BJ)": -106.0, "ωB97M-V in C-PCM": -82.9}, "energy_without_thermal_terms_by_ωB97M-V_kJ_per_mol": -194.3, "centre": "In6", "centre's_charge": 1.43, "centre's_neighbours": [{"atoms": "In6–N5", "group": "NH₂(In), which leaves", "length_ang": 2.253, "bond_order": 0.4, "charge": -1.02, "hydrogen_bonds_accepted": 0}, {"atoms": "In6–N7", "group": "NH₂", "length_ang": 2.184, "bond_order": 0.52, "charge": -1.08, "hydrogen_bonds_accepted": 1, "angle_from_the_leaving_atom": 94}, {"atoms": "In6–N8", "group": "NH₃", "length_ang": 2.454, "bond_order": 0.24, "charge": -0.81, "hydrogen_bonds_accepted": 0, "angle_from_the_leaving_atom": 175}, {"atoms": "In6–N9", "group": "NH₃", "length_ang": 2.351, "bond_order": 0.29, "charge": -0.83, "hydrogen_bonds_accepted": 0, "angle_from_the_leaving_atom": 93}, {"atoms": "In6–O10", "group": "OH", "length_ang": 2.212, "bond_order": 0.43, "charge": -1.07, "hydrogen_bonds_accepted": 0, "angle_from_the_leaving_atom": 96}, {"atoms": "In6–O11", "group": "OH", "length_ang": 2.193, "bond_order": 0.43, "charge": -1.07, "hydrogen_bonds_accepted": 0, "angle_from_the_leaving_atom": 93}]}, {"point": "saddle 1", "what": "Between the two ends of its descents, In6–N5 breaks.", "unstable_mode_per_cm": "122i", "that_mode_mostly_changes": ["N5–In6"], "free_energy_at_25_C_kJ_per_mol": {"ωB97M-V": -72.5, "PBE0-D3(BJ)": -46.8, "r²SCAN-D4": -82.3, "LC-ωPBE-D3(BJ)": -61.5, "ωB97M-V in C-PCM": -41.6}, "energy_without_thermal_terms_by_ωB97M-V_kJ_per_mol": -155.5, "centre": "In6", "centre's_charge": 1.41, "centre's_neighbours": [{"atoms": "In6–N5", "group": "NH₂(In), which leaves", "length_ang": 3.014, "bond_order": 0.11, "charge": -1.04, "hydrogen_bonds_accepted": 1}, {"atoms": "In6–N7", "group": "NH₂", "length_ang": 2.192, "bond_order": 0.52, "charge": -1.08, "hydrogen_bonds_accepted": 1, "angle_from_the_leaving_atom": 100}, {"atoms": "In6–N8", "group": "NH₂", "length_ang": 2.16, "bond_order": 0.55, "charge": -1.08, "hydrogen_bonds_accepted": 1, "angle_from_the_leaving_atom": 77}, {"atoms": "In6–N9", "group": "NH₃", "length_ang": 2.466, "bond_order": 0.24, "charge": -0.81, "hydrogen_bonds_accepted": 0, "angle_from_the_leaving_atom": 78}, {"atoms": "In6–O10", "group": "OH", "length_ang": 2.151, "bond_order": 0.46, "charge": -1.08, "hydrogen_bonds_accepted": 0, "angle_from_the_leaving_atom": 67}, {"atoms": "In6–O11", "group": "OH", "length_ang": 2.17, "bond_order": 0.46, "charge": -1.06, "hydrogen_bonds_accepted": 0, "angle_from_the_leaving_atom": 158}]}, {"point": "the products' complex", "molecules": "InH₁₂N₃O₃ + InH₁₀N₄O⁻", "free_energy_at_25_C_kJ_per_mol": {"ωB97M-V": -101.8, "PBE0-D3(BJ)": -78.7, "r²SCAN-D4": -109.6, "LC-ωPBE-D3(BJ)": -94.0, "ωB97M-V in C-PCM": -79.2}, "energy_without_thermal_terms_by_ωB97M-V_kJ_per_mol": -179.1, "centre": "In6", "centre's_charge": 1.48, "centre's_neighbours": [{"atoms": "In6–N5", "group": "NH₂(In), which leaves", "length_ang": 6.937, "bond_order": 0, "charge": -1.11, "hydrogen_bonds_accepted": 0}, {"atoms": "In6–N7", "group": "NH₃", "length_ang": 2.318, "bond_order": 0.31, "charge": -0.82, "hydrogen_bonds_accepted": 0}, {"atoms": "In6–N8", "group": "NH₃", "length_ang": 2.314, "bond_order": 0.32, "charge": -0.83, "hydrogen_bonds_accepted": 0}, {"atoms": "In6–N9", "group": "NH₃", "length_ang": 2.327, "bond_order": 0.31, "charge": -0.82, "hydrogen_bonds_accepted": 0}, {"atoms": "In6–O10", "group": "OH", "length_ang": 2.17, "bond_order": 0.45, "charge": -1.06, "hydrogen_bonds_accepted": 0}, {"atoms": "In6–O11", "group": "OH", "length_ang": 2.171, "bond_order": 0.45, "charge": -1.06, "hydrogen_bonds_accepted": 0}, {"atoms": "In6–O12", "group": "OH", "length_ang": 2.171, "bond_order": 0.45, "charge": -1.06, "hydrogen_bonds_accepted": 0}]}], "barrier": {"at_25_C_kJ_per_mol": {"ωB97M-V": 44.4, "PBE0-D3(BJ)": 41.0, "r²SCAN-D4": 42.5, "LC-ωPBE-D3(BJ)": 44.5, "ωB97M-V in C-PCM": 41.3}, "range_over_the_methods_kJ_per_mol": 3.5, "that_range_as_percent_of_ωB97M-V's_barrier": 8, "by_ωB97M-V_it_runs": "from the reactants' complex to saddle 1", "its_parts_by_ωB97M-V_kJ_per_mol": {"energy_in_a_vacuum": 22.2, "the_continuum": 16.6, "zero_point_energy": 1.4, "thermal_enthalpy": -3.7, "minus_T_times_entropy": 7.8}, "the_same_rise_by_the_structures'_B3LYP-D4_kJ_per_mol": 45.8}, "rates": [{"celsius": 25, "barrier_by_ωB97M-V_kJ_per_mol": 44.4, "log10_of_the_rate_per_second_with_1_mol_per_L_of_etchant": {"ωB97M-V": 5.0, "PBE0-D3(BJ)": 5.6, "r²SCAN-D4": 5.3, "LC-ωPBE-D3(BJ)": 5.0, "ωB97M-V in C-PCM": 5.6}}, {"celsius": 80, "barrier_by_ωB97M-V_kJ_per_mol": 45.7, "log10_of_the_rate_per_second_with_1_mol_per_L_of_etchant": {"ωB97M-V": 6.1, "PBE0-D3(BJ)": 6.6, "r²SCAN-D4": 6.4, "LC-ωPBE-D3(BJ)": 6.1, "ωB97M-V in C-PCM": 6.6}}], "net_reaction": {"about": "That bond's reaction with the neutral reagent, between separate molecules in the continuum with no explicit water, each at 1 mol/L but for water, which is pure. The form of [NH2][In]([NH2])(<-[NH3])[NH][In]([NH2])([NH2])<-[NH3] that is used has NH₂(In) and NH₂(In)(In) in place of the named form's NH(In)(In) and NH₃(In), since none was found that is clearly lower by ωB97M-V. Against eight measured equilibria, ωB97M-V's net reactions are 28 kJ/mol (109%) too favourable for the four in which HF replaces a borate's OH, and 6 (47%) off on average for the rest.", "smiles": "O + [NH2][In]([NH2])(<-[NH3])[NH][In]([NH2])([NH2])<-[NH3] >> [NH2][In]([NH2])(<-[NH3])[OH] + [NH2][In]([NH2])([NH2])<-[NH3]", "free_energy_at_25_C_kJ_per_mol": {"ωB97M-V": -23.9, "PBE0-D3(BJ)": -16.5, "r²SCAN-D4": -24.8, "LC-ωPBE-D3(BJ)": -19.7, "CCSD(T)": -22.0, "ωB97M-V in C-PCM": -21.2}, "energy_without_thermal_terms_by_ωB97M-V_kJ_per_mol": 8.1}, "starts_in_the_search": 11937, "series": ["M(NH₂)₂(NH₃)–NHM(NH₂)₂(NH₃), in which what changes is the element M", "In(NH₂)₂(NH₃)–NHIn(NH₂)₂(NH₃) with each etchant"], "structures_ang": {"the separate cluster": ["N 0.245 1.380 -2.375", "In -1.299 0.896 -1.040", "N -1.514 -1.340 -1.251", "N -3.253 1.619 -1.304", "N -0.511 0.775 1.001", "In 1.357 -0.446 1.177", "N 2.037 -0.434 3.188", "N 0.609 -2.314 0.450", "N 2.685 0.507 -0.177", "H 0.108 2.298 -2.804", "H 1.126 1.430 -1.854", "H -2.421 -1.682 -0.921", "H -1.415 -1.650 -2.221", "H -3.254 2.628 -1.477", "H -3.806 1.483 -0.453", "H -1.229 0.390 1.622", "H -0.330 1.720 1.353", "H 2.246 0.519 3.499", "H 1.309 -0.774 3.822", "H 0.276 -2.903 1.219", "H 1.354 -2.853 0.002", "H 3.616 0.613 0.233", "H -0.759 -1.803 -0.674", "H 2.822 -0.061 -1.017"], "the reactants' complex": ["N -2.635 -1.671 -2.307", "In -0.706 -1.765 -0.809", "N -1.933 -1.392 0.963", "N 1.243 -1.947 0.493", "N -0.423 0.433 -1.221", "In 0.636 1.796 0.227", "N 2.501 0.663 0.154", "N 1.658 3.192 1.968", "N -0.115 0.593 2.102", "O 1.163 3.353 -1.252", "O -1.184 2.958 0.612", "O -0.944 -3.965 -0.748", "O 0.535 -2.122 -2.584", "H -3.325 -0.982 -2.001", "H -2.365 -1.420 -3.261", "H -2.821 -0.952 0.700", "H -2.200 -2.269 1.420", "H 2.268 3.906 1.562", "H 1.842 -2.706 0.163", "H 1.036 -2.140 1.475", "H 0.054 0.514 -2.123", "H 2.872 0.655 -0.801", "H 1.794 -1.055 0.445", "H 0.955 3.682 2.524", "H 2.230 2.649 2.620", "H -0.799 -0.146 1.802", "H -0.585 1.200 2.776", "H 0.648 0.132 2.601", "H -1.349 0.836 -1.385", "H -3.116 -2.572 -2.360", "H -1.291 3.592 -0.111", "H 3.234 1.108 0.714", "H -1.555 -4.174 -0.026", "H 2.000 3.091 -1.663", "H 0.678 -3.075 -2.669"], "saddle 1": ["N 2.725 -0.086 -2.499", "In 1.958 0.552 -0.310", "N 0.366 1.831 -1.440", "N 1.049 1.339 1.691", "N 0.656 -1.180 -0.271", "In -2.197 -0.467 0.390", "N -2.119 1.699 0.062", "N -1.218 -0.407 2.314", "N -2.211 -2.920 0.640", "O -1.907 -0.930 -1.691", "O -4.340 -0.739 0.593", "O 3.181 2.338 -0.500", "O 3.700 -0.371 0.662", "H 2.081 -0.733 -2.961", "H 3.634 -0.553 -2.454", "H 0.149 1.438 -2.359", "H 0.680 2.791 -1.597", "H 0.675 2.287 1.601", "H 0.259 0.712 1.988", "H 1.738 1.365 2.445", "H 0.635 -1.567 0.676", "H -2.207 2.201 0.951", "H -0.536 1.862 -0.896", "H -1.842 0.045 2.989", "H -1.056 -1.346 2.689", "H -2.750 -3.378 -0.098", "H -1.256 -3.282 0.580", "H -2.596 -3.232 1.534", "H 1.046 -1.932 -0.848", "H 2.836 0.719 -3.120", "H -4.758 0.129 0.499", "H -2.909 2.018 -0.506", "H 4.029 2.169 -0.066", "H -0.950 -1.095 -1.586", "H 3.454 -1.278 0.895"], "the products' complex": ["N 1.784 -1.368 0.194", "In 2.139 0.741 0.017", "N 3.139 0.497 2.342", "N 0.609 1.981 0.888", "N 3.970 1.707 -0.523", "In -2.502 -0.788 -0.421", "N -0.930 -1.059 1.261", "N -1.860 1.431 -0.550", "N -0.805 -1.212 -1.955", "O -2.880 -2.913 -0.187", "O -3.800 -0.563 -2.147", "O -3.987 -0.142 1.027", "O 1.271 0.792 -2.033", "H 1.820 -1.836 -0.715", "H 3.954 -0.121 2.362", "H 2.460 0.111 3.002", "H 3.441 1.396 2.723", "H 0.847 2.968 0.757", "H 0.578 1.853 1.904", "H -1.686 1.700 -1.520", "H 4.755 1.370 0.039", "H -1.202 -1.822 1.883", "H 0.038 -1.258 0.904", "H -2.605 2.042 -0.206", "H -0.986 1.647 -0.001", "H -0.334 -2.092 -1.736", "H -1.197 -1.313 -2.894", "H -0.073 -0.470 -1.995", "H 4.221 1.505 -1.495", "H 2.505 -1.817 0.763", "H -4.683 -0.325 -1.832", "H -0.869 -0.214 1.833", "H -4.465 -0.925 1.335", "H -3.566 -3.168 -0.821", "H 0.900 1.670 -2.202"]}, "run_times": ["search by a learned potential (OrbMol-v2) plus a model of solvation (35 atoms): 1,737 s on 32 vCPUs (AMD EPYC).", "convergence of saddles, with the descents to their ends, by B3LYP-D4 in C-PCM water, in PySCF, 2 runs (35 atoms): 873 to 1,287 s each on 16 vCPUs (Intel Xeon).", "relaxation of the lowest candidates by B3LYP-D4 in C-PCM water, in PySCF, 4 runs (35 atoms): 547 to 1,141 s each on 16 vCPUs (AMD EPYC, Intel Xeon).", "search by a learned potential (OrbMol-v2) plus a model of solvation, 9 runs (11 to 35 atoms): 62 to 1,155 s each on 16 vCPUs (AMD EPYC, Intel Xeon).", "vibrations by B3LYP-D4 in C-PCM water, in PySCF, 3 runs (35 atoms): 1,457 to 1,870 s each on 32 vCPUs (AMD EPYC, Intel Xeon).", "def2-TZVPD single points in PySCF, in four functionals in SMD water, and in ωB97M-V also in C-PCM and a vacuum, 6 runs (35 atoms): 1,071 to 1,379 s each on 8 vCPUs (AMD EPYC, Intel Xeon).", "relaxation of the lowest candidates by B3LYP-D4 in C-PCM water, in PySCF, 2 runs (24 atoms): 383 to 536 s each on 8 vCPUs (AMD EPYC, Intel Xeon).", "vibrations by B3LYP-D4 in C-PCM water, in PySCF, 2 runs (24 atoms): 663 to 1,068 s each on 16 vCPUs (AMD EPYC).", "def2-TZVPD single points in PySCF, in four functionals in SMD water, and in ωB97M-V also in C-PCM and a vacuum, 6 runs (3 to 24 atoms): 18 to 888 s each on 4 vCPUs (AMD EPYC, Intel Xeon).", "relaxation of the lowest candidates by B3LYP-D4 in C-PCM water, in PySCF, 4 runs (3 to 14 atoms): 17 to 232 s each on 4 vCPUs (AMD EPYC).", "vibrations by B3LYP-D4 in C-PCM water, in PySCF, 4 runs (3 to 14 atoms): 7 to 354 s each on 4 vCPUs (AMD EPYC).", "search by a learned potential (OrbMol-v2) plus a model of solvation (3 atoms): 10 s on 4 vCPUs (AMD EPYC)."]}